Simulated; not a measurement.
{"formula": "TaAl5", "space_group": "P6_322", "property": "orbital make-up of the electronic states", "method": {"name": "r²SCAN, with Löwdin's projections of the states", "program": "our DFT code", "known_error": "In our tests on 61 crystals, our DFT code and VASP agreed within 0.05 eV on a centre and 1 point on a share nine times in ten, but another choice of orbitals often changes a share by 10 to 60% of itself, and typically moves a centre by 0.1 eV, or by 0.3 for an early metal's d and 0.7 for a metal's p."}, "notes": ["Our DFT code projects the states on free atoms' orbitals, made orthogonal by Löwdin's method, and our own script averages over energy, so counts and shares are approximate.", "A shell's centre is the mean energy of the middle 80% of its filled states, over all its element's atoms, and its marks are the means around their 10% and 90% points. Its count includes its share of the bonds, so a formally empty shell has one too.", "Energies are from the Fermi level, and states are counted down to −17 eV. A shell may have gaps between its marks, so its centre is a mean and needn't be a level. Weight in a distant band can pull a mark far out, and the centre too.", "Densities of states are of both spins, and are converged to about 5%, except beside narrow peaks and in dips. Those at the Fermi level are averaged over about 0.1 eV, so beside a steep edge they take in its tail.", "The rest of the states lies in shells that aren't named, such as most elements' outer s, or in no orbital, as between the atoms. Most metals' empty p shells aren't projected on, so their neighbours' counts and shares take in part of that weight.", "These states are calculated without spin–orbit coupling, which would split Ta 5d."], "structure": {"cell": {"a": 4.964, "c": 8.964}, "sites": [["Ta", "2c", "1/3", "2/3", 0.25], ["Al", "2b", 0, 0, 0.25], ["Al", "2d", "1/3", "2/3", 0.75], ["Al", "6g", 0.664, 0, 0]], "relaxed_in": "r²SCAN", "starting_structure": "a calculated one from the Alexandria database"}, "values": {"filled_shells": {"Ta 5d": {"electrons_per_atom": 4.5, "centre_eV": -1.69, "lower_mark_eV": -5.0, "upper_mark_eV": -0.2}, "Al 3p": {"electrons_per_atom": 2.1, "centre_eV": -3.84, "lower_mark_eV": -8.2, "upper_mark_eV": -0.7}}, "states_at_the_fermi_level_per_eV_per_atom": 0.54, "mean_states_per_eV_per_atom_in_ranges_from_the_fermi_level": {"−1.5 to 0 eV": 0.65, "−0.3 to 0 eV": 0.73, "0 to 0.3 eV": 0.32, "0 to 1.5 eV": 0.22}, "shares_at_the_fermi_level_percent": {"Ta 5d": 47, "Al 3p": 33, "the rest": 20}, "states_at_the_fermi_level_per_eV_per_atom_of_its_element": {"Ta 5d": 1.52, "Al 3p": 0.22}}, "ground_state": {"method": "r²SCAN", "program": "our DFT code", "energy_above_hull_meV_per_atom": 61, "magnetic_order": "none"}, "notes_on_the_results": {"notes": ["Within 1.5 eV of the Fermi level the density of states, per eV and atom and averaged over about 0.1 eV, is highest (0.77) at −0.20 eV. It stays above half of that from −1.83 to +0.08 eV, which reaches beyond those 1.5 eV. Within 1.5 eV of the Fermi level it is lowest (0.12) at +0.55 eV."]}, "run_times": {"this_property": ["Our DFT code, r²SCAN single point with density of states (12 atoms, 256 k-points, 1,800-point k-mesh for the density of states): 15 s on 16 vCPUs (AMD EPYC)."]}}